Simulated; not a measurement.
{"material": "amorphous P₁₄Se₈₆", "family": "infrared chalcogenide glasses", "design": {"base": "Se", "second": "P", "second_percent": 14, "third": null, "third_percent": 0, "fourth": null, "fourth_percent": 0}, "nominal_atomic_percent": {"P": 14.0, "Se": 86.0}, "method": "A learned potential (a NEP) cooled 6 melts of about 100 atoms (starting temperature 1200 K) at 0.7 K/ps, under 0.3 GPa, and another, PET-MAD, annealed them. r²SCAN+rVV10 then relaxed each glass's atoms and volume at 0 K. The melts were cooled under a load, which was chosen to bring six trial glasses near their measured densities. So fast a quench leaves more disorder than a real glass has, and the composition may really crystallise or unmix. The cells were relaxed in r²SCAN+rVV10 at one k-point, without spin, first by VASP and then more tightly by our DFT code, which moved a cell's atoms by up to 1.42 Å. The density, the neighbours, the spectrum and HSE06's levels are our DFT code's, of the cells as it left them. The moduli, the formation energy and any dielectric constant are VASP's, of the cells as VASP had left them. A cell counts as relaxed if no force is over 0.15 eV/Å. A learned potential proposes how the ions follow a strain or a field, and directions in which it slides are pinned. That can leave one cell's modulus a fifth too high. The moduli are Voigt's averages, an upper bound. Neighbours are counted within 0.4 Å of the sum of their covalent radii but not across four-membered rings, and their means are over the atoms. The mean bond length averages each kind of bond's median. The formation energy is from the elements' crystals and molecules, whose runs had their own cutoff and k-meshes, with no correction. The electrons' responses are plain r²SCAN's. The spectrum is our DFT code's, of independent electrons on a 2×2×2 mesh, with the empty bands raised by HSE06's shift. Tauc's line is fitted where α is 100,000 to 400,000 per cm. The index is at 1550 nm, from that spectrum alone. The index leaves out the defects' absorption, below the Tauc gap or under 0.25 eV in r²SCAN. From that cut up to the foot of the range of Tauc's fit, or to 0.2 eV above the cut if that is higher, ε₂ is capped by a curve of Tauc's form, (1 − cut/E)², which is scaled to meet the spectrum there, so that ε₂ falls to zero with no step. That shape is a choice. The index's standard error holds the cut and the cap still. A nearly gapless cell's index can be a fifth from the others'. The gap between a cell's HSE06 levels is left out where its gap at Γ in r²SCAN+rVV10 is under 0.25 eV, as such a cell may have a lower state with spin. In plain r²SCAN the mean gap of the cells whose HSE06 gaps are given is 0.97 eV at Γ, but 0.88 eV on the spectrum's mesh, so a gap at Γ can overstate a cell's band gap.", "check_against_measurements": {"summary": "Against measurements on chalcogenide films and glasses, this method's mean error, and its root-mean-square error in a change, were: density 3% low and 4% (32 cases, and 1 with no value); Young's modulus 14% low and 20% (32 cases); index 7% high and 11% (18 cases); dielectric constant κ 4% high and 24% (8 cases, and 2 with no value); Tauc gap 22% low and 29% (27 cases). Over amorphous materials of all sorts, they were 1% high and 2% for 50 bond lengths, and 1% high and 13% for 53 coordination numbers. Between like materials the Tauc gap did no better than predicting no change. There were too few cases to judge dielectric constant κ. No formation energy or thermal conductivity was compared. The check didn't have the cap on the spectrum, or our DFT code's relaxation, spectra and levels, so the errors with those are untested.", "properties": {"density": {"bar": "met", "least_change_taken_as_resolved": "10%"}, "Young's modulus": {"bar": "missed, with an error in a change of 20%, against a bar of 13% and 44% for predicting no change", "least_change_taken_as_resolved": "22%"}, "refractive index": {"bar": "missed, with an error in a change of 11%, against a bar of 3.5% and 22% for predicting no change", "least_change_taken_as_resolved": "13%"}, "mean bond length": {"bar": "missed, with an error in a change of 2.7% among films, against a bar of 2% and 22% for predicting no change", "least_change_taken_as_resolved": "4%"}, "mean coordination number": {"bar": "missed, with an error in a change of 13% (15% among films), against a bar of 10% and 69% for predicting no change", "least_change_taken_as_resolved": "17%"}}, "failed": {"Tauc gap, between like materials": "an error in a change of 29%, against a bar of 9% and 24% for predicting no change"}}, "density_g_per_cm3": {"mean": 4.03, "standard_error": 0.026, "cells": 6}, "youngs_modulus_gpa": null, "refractive_index": {"mean": 2.697, "standard_error": 0.027, "cells": 6}, "static_dielectric_constant": {"mean": 9.194, "standard_error": 0.071, "cells": 2}, "tauc_gap_ev": {"mean": 1.46, "standard_error": 0.051, "cells": 6}, "mean_coordination": {"mean": 2.14, "standard_error": 0.005, "cells": 6}, "mean_bond_length_angstrom": {"mean": 2.326, "standard_error": 0.002, "cells": 6}, "formation_energy_ev_per_atom": {"mean": 0.068, "standard_error": 0.003, "cells": 6}, "reuss_lower_bound_on_youngs_modulus_gpa": null, "neighbours": {"P": {"P": {"number": 0.095, "median_distance_angstrom": 2.274}, "Se": {"number": 3.333, "median_distance_angstrom": 2.289}}, "Se": {"P": {"number": 0.543, "median_distance_angstrom": 2.289}, "Se": {"number": 1.388, "median_distance_angstrom": 2.355}}}, "spectrum": {"note": "Near and below the gap it includes the defect states that so fast a quench leaves. There one cell's transition can dominate, and so coarse a mesh can exaggerate it.", "photon_energy_ev": [0.5, 1.0, 1.5, 2.0, 2.5, 3.0, 3.5, 4.0, 4.5], "epsilon_2": [0.0, 0.891, 0.833, 1.912, 4.993, 7.097, 8.039, 7.973, 7.446]}, "each_cells_hse06_gap_between_levels_at_gamma_ev": [1.765, 1.357, null, 0.528, 1.699, 1.702], "hse06_shift_of_the_spectrum_ev": 0.53, "each_cells_refractive_index": [2.68, 2.728, 2.688, 2.807, 2.669, 2.606], "notes_on_the_results": {"why_null": "Values of youngs_modulus_gpa and reuss_lower_bound_on_youngs_modulus_gpa that aren't known to be sound are left out.", "remarks": ["Cell 3 gave no response to a field. As VASP had left it, its gap in r²SCAN is under 0.25 eV, which is too narrow for a finite field.", "Cell 4 gave no elastic constants. The learned potential, which proposes the ions' moves, kept sliding into other minima.", "Cell 4 gave no response to a field. As VASP had left it, its ε∞ was very uneven or far too large, as a level in the gap can make it, and is left out.", "HSE06's highest filled and lowest empty levels at Γ may be a defect's.", "HSE06's shift is how much further apart it puts the six levels on each side of the gap, on average, than r²SCAN does.", "Tauc's line is fitted to the cells' mean r²SCAN spectrum of independent electrons, raised by HSE06's shift, where α is 100,000 to 400,000 cm⁻¹.", "The cells that have a spectrum have a mean density of 4.030 g/cm³.", "The index depends on the place and the shape of its cut. With a linear ramp from 0.2 eV below the cut to 0.2 eV above it, in place of the cap, it would be 2.726."]}, "run_times": ["melt and quench on a learned NEP in LAMMPS, and an anneal on PET-MAD-S 1.6, 6 runs (100 atoms): 734 to 847 s each on 4 vCPUs (AMD EPYC, Intel Xeon).", "r²SCAN+rVV10 relaxation in our DFT code, 6 runs (100 atoms): 146 to 280 s each on 8 vCPUs (AMD EPYC).", "r²SCAN optical spectrum and HSE06 levels in our DFT code, 6 runs (100 atoms): 108 to 188 s each on 16 vCPUs (AMD EPYC)."]}